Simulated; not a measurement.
{"formula": "Ra2SrRuO6", "space_group": "Fm-3m", "property": "band gap", "method": {"name": "HSE06, without phonons or spin–orbit coupling", "program": "The DFT code, with its own PAW data", "known_error": "In our one test on a magnet of a 4d or 5d metal HSE06's gap was about 2 eV wider than the measured one, and in 44 magnetic insulators of 3d metals it missed by 0.7 eV on average."}, "notes": ["HSE06 with spin–orbit coupling isn't set up here for magnets.", "Spin–orbit coupling, which is left out, may change this gap.", "The remaining notes are on the crystal's structure and ground state.", "Nearly all the compounds of Ra from which the hull is built are copies of like elements' compounds, so a missing competing phase is likelier than usual.", "Without a U, r²SCAN can turn an insulating oxide or halide with moments into a metal.", "The magnetic orders were compared without spin–orbit coupling, which is strong on Ru, and can change which is lowest.", "r²SCAN can give a metal moments that are too large, or that the real one lacks, and can choose the wrong order."], "caution": "Some of these results are doubtful; see the notes after them.", "structure": {"cell": {"a": 8.627}, "sites": [["Ra", "8c", 0.25, 0.25, 0.25], ["Sr", "4a", 0, 0, 0], ["Ru", "4b", 0.5, 0.5, 0.5], ["O", "24e", 0.2778, 0, 0]], "relaxed_in": "r²SCAN", "starting_structure": "a guess, made by putting other elements into another crystal's structure, with its cell estimated from like compounds, by learned potentials and a fit to DFT's volumes"}, "values": {"band_gap_eV": 1.11, "gap_type": null, "least_direct_gap_eV": null, "band_gap_with_spin_orbit_eV": null}, "ground_state": {"method": "r²SCAN", "program": "dft", "energy_above_hull_meV_per_atom": 0, "band_gap_eV": 0.0, "band_gap_with_spin_orbit_eV": 0.0, "magnetic_order": "antiferromagnetic"}, "notes_on_the_results": {"notes": ["The band edges were sought over the whole zone, but the least direct gap wasn't.", "HSE06's state is the lowest that the DFT code found in a search among other orbitals, spin states and valences, in the ground state's cell and magnetic order.", "It lies 21 meV per atom below the state that HSE06 reaches without a search, which has no gap.", "Its electrons have less symmetry than the structure, which wasn't relaxed in that state.", "A distortion would probably widen the gap.", "The search can miss a lower state, and doesn't try orders of the charges or orbitals that need a larger cell.", "The gap is from a k-mesh of 16 points, and changes by under 1% on one of 72.", "HSE06 can hold up moments and open a false gap in a compound of a 4d or 5d metal that is really a metal, as many ruthenates and molybdates are.", "The structure was relaxed as a metal's, since r²SCAN leaves it no gap.", "The remaining notes are on the crystal's structure and ground state.", "The Ru ions lie on a symmetry axis and, by a rough count from the net moment, may have their d level partly filled. Uniform strains that split it led to no clearly lower state, but no run started from a Jahn–Teller distortion that alternates from ion to ion. So r²SCAN could have missed a gap that needs such a distortion, or an order of the orbitals or charges.", "In its magnetic order, a distortion strains the crystal by up to 0.5% and shifts atoms by up to 0.02 Å, which is averaged out in the structure that is given."]}, "run_times": {"this_property": ["HSE06 single point (20 atoms, 16 k-points, spin-polarised): 39 s on 16 vCPUs (Intel Xeon).", "HSE06 search for a lower state of the electrons (20 atoms, 16 k-points, spin-polarised): 17 min on 16 vCPUs (Intel Xeon).", "HSE06 single point with a search for the band edges (20 atoms, 16 k-points, spin-polarised): 43 s on 16 vCPUs (Intel Xeon).", "HSE06 single point with a search for the band edges, on a denser k-mesh (20 atoms, 72 k-points, spin-polarised): 2.9 min on 16 vCPUs (Intel Xeon).", "Together these used 5.6 vCPU-hours."]}}